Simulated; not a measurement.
{"formula": "SrRh2Cu4", "space_group": "I4/mmm", "property": "orbital make-up of the electronic states", "method": {"name": "r²SCAN, with Löwdin's projections of the states", "program": "our DFT code", "known_error": "In our tests on 61 crystals, our DFT code and VASP agreed within 0.05 eV on a centre and 1 point on a share nine times in ten, but another choice of orbitals often changes a share by 10 to 60% of itself, and typically moves a centre by 0.1 eV, or by 0.3 for an early metal's d and 0.7 for a metal's p."}, "notes": ["Our DFT code projects the states on free atoms' orbitals, made orthogonal by Löwdin's method, and our own script averages over energy, so counts and shares are approximate.", "A shell's centre is the mean energy of the middle 80% of its filled states, over all its element's atoms, and its marks are the means around their 10% and 90% points. Its count includes its share of the bonds, so a formally empty shell has one too.", "Energies are from the Fermi level, and states are counted down to −12 eV. A shell may have gaps between its marks, so its centre is a mean and needn't be a level. Weight in a distant band can pull a mark far out, and the centre too.", "Densities of states are of both spins, and are converged to about 5%, except beside narrow peaks and in dips. Those at the Fermi level are averaged over about 0.1 eV, so beside a steep edge they take in its tail.", "The rest of the states lies in shells that aren't named, such as most elements' outer s, or in no orbital, as between the atoms. Most metals' empty p shells aren't projected on, so their neighbours' counts and shares take in part of that weight.", "The empty d shell of Sr is projected on for the shares, and not for the counts.", "The d shell of Sr is wide enough to take in part of the neighbours' states, so its weight at the Fermi level can be too high.", "The remaining notes are on the crystal's structure and ground state.", "r²SCAN can give a metal moments that are too large, or that the real one lacks, and can choose the wrong order."], "caution": "The crystal's structure or ground state is in some doubt; see the notes after the results.", "values": {"filled_shells": {"Rh 4d": {"electrons_per_atom": 8.5, "centre_eV": -2.45, "lower_mark_eV": -4.6, "upper_mark_eV": -0.6}, "Cu 3d": {"electrons_per_atom": 9.8, "centre_eV": -2.77, "lower_mark_eV": -3.9, "upper_mark_eV": -1.6}}, "states_at_the_fermi_level_per_eV_per_atom": 0.5, "mean_states_per_eV_per_atom_in_ranges_from_the_fermi_level": {"−1.5 to 0 eV": 0.94, "−0.3 to 0 eV": 0.55, "0 to 0.3 eV": 0.48, "0 to 1.5 eV": 0.43}, "shares_at_the_fermi_level_percent": {"Rh 4d": 49, "Cu 3d": 17, "Sr 4d": 12, "the rest": 23}, "states_at_the_fermi_level_per_eV_per_atom_of_its_element": {"Sr 4d": 0.4, "Rh 4d": 0.85, "Cu 3d": 0.15}}, "structure": {"cell": {"a": 6.45, "c": 5.114}, "sites": [["Sr", "2a", 0, 0, 0], ["Rh", "4d", 0, 0.5, 0.25], ["Cu", "8h", 0.3075, 0.3075, 0]], "relaxed_in": "r²SCAN", "starting_structure": "a calculated one from the Alexandria database"}, "ground_state": {"method": "r²SCAN", "program": "our DFT code", "energy_above_hull_meV_per_atom": 86, "magnetic_order": "ferromagnetic"}, "notes_on_the_results": {"notes": ["Within 1.5 eV of the Fermi level the density of states, per eV and atom and averaged over about 0.1 eV, is highest (1.44) at the lower end of that range. Within 1.5 eV of the Fermi level it is lowest (0.31) at +0.80 eV.", "The remaining notes are on the crystal's structure and ground state.", "The ground state leaves out spin–orbit coupling, which is strong on Rh, and can change or remove the moments, and with them the order and any gap."]}, "run_times": {"this_property": ["Our DFT code, r²SCAN single point with density of states, 2 runs (7 atoms, 9×9×9 k-mesh, 16×16×16 k-mesh for the density of states, spin-polarised): 38 to 57 s each on 16 vCPUs.", "Of these, the runs added for the analysis of the shells (methods run: r²SCAN) used 10 vCPU-minutes.", "Of these, the runs added for the analysis of the Fermi level (methods run: r²SCAN) used 15 vCPU-minutes.", "A calculation may also rest on runs that weren't added for it."]}}